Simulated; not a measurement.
{"formula": "Au2O3", "space_group": "Fdd2", "property": "surface energy and band edges", "of": {"face": "(1 0 1)", "terminations": ["O, with Au at 0.67 Å beneath it as cut", "AuO, with O at 0.14 Å beneath it as cut"]}, "method": {"name": "r²SCAN on a slab, with HSE06 for the band edges that are marked so", "program": "dft", "known_error": "In our tests on ten faces, ionisation energies were on average 0.4 eV off in HSE06 and 0.8 in r²SCAN, and up to 1.1 and 1.7 too low (MgO), and seven faces' affinities 0.3 and 0.4 eV off on average, and up to 0.9 and 1.2; the surface energy is untested."}, "notes": ["The band edges are the crystal's own, and leave out the face's states in the gap, which either side may hold.", "The cut parts a slightly buckled plane of atoms, and a face that ends in the whole plane can have very different values.", "The cut breaks 5.5 Au–O (2.01 to 2.07 Å) bonds per nm², besides 11.1 Au–O (2.90 to 2.92 Å) contacts, for the two new faces together.", "The slab's two sides differ, so its energy and stress are their means, and any pair of numbers is in the order of the terminations.", "The slab is bare and stoichiometric. A learned potential (PET-OMat) chose its cut and starting positions, from which r²SCAN relaxed it, with its middle held. A reconstruction may have been missed.", "The values leave out spin–orbit coupling.", "The remaining notes are on the crystal's structure and ground state.", "In our tests on compounds of Rh, Ir, Pd, Pt or Au with oxygen or a halogen, the gap in r²SCAN was typically 30 to 50% narrower than HSE06's, which may itself be too wide."], "caution": "Some of these results are doubtful; see the notes after them.", "structure": {"cell": {"a": 10.539, "b": 12.871, "c": 3.907}, "sites": [["Au", "16b", 0.1168, 0.2045, 0], ["O", "8a", 0, 0, 0.0648], ["O", "16b", 0.0188, 0.3321, 0.1348]], "relaxed_in": "r²SCAN", "starting_structure": "a measured one from the Crystallography Open Database", "slab": {"atoms": 90, "thickness_A": 16.5, "surface_cell": {"a": 5.62, "b": 12.87, "gamma": 90.0}}}, "values": {"mean_surface_energy_J_per_m2": 0.93, "ionisation_energy_eV": [6.87, 6.33], "electron_affinity_eV": [5.57, 5.03], "ionisation_energy_hse06_eV": [7.43, 7.07], "electron_affinity_hse06_eV": [4.92, 4.56], "filled_surface_states_above_valence_top_eV": 0.21, "empty_surface_states_below_conduction_bottom_eV": 0.97, "mean_tensile_surface_stress_averaged_over_directions_N_per_m": -0.2, "outer_atoms_move_out_from_slab_middle_A": [{"O": -0.11}, {"Au": -0.23, "O": -0.15}]}, "ground_state": {"method": "r²SCAN", "program": "dft", "energy_above_hull_meV_per_atom": 0, "magnetic_order": "none"}, "notes_on_the_results": {"notes": ["The slab has a gap of at most 0.2 eV, because its faces have states of their own or charge passes between them. Moments or a larger reconstruction could widen the gap and lower the energy.", "Another cut of this face gives 1.03 J/m², as the mean of its two sides."]}, "run_times": {"this_property": ["The learned potential PET-OMat, first guess at the structure, which DFT may not use (10 atoms): 11 s on 4 vCPUs (AMD EPYC).", "The learned potential PET-OMat, screening and relaxations of candidate slabs, 3 runs (at most 128 atoms): from 42 s (1 face) to 7.6 min (13 faces) on 16 vCPUs, summing to 11 min.", "r²SCAN single point, 13 runs: from 22 s (50 atoms, 12 k-points, cell with vacuum) to 5.8 min (90 atoms, 50 k-points, cell with vacuum) on 16 vCPUs (AMD EPYC), summing to 22 min.", "r²SCAN single point, 6 runs: from 11 s (10 atoms, 84 k-points) to 36 s (20 atoms, 40 k-points, cell with vacuum) on 4 vCPUs (AMD EPYC), summing to 2.4 min.", "r²SCAN relaxation in a fixed cell (30 atoms, 9 k-points, cell with vacuum, 7 steps): 19 s on 16 vCPUs (AMD EPYC).", "r²SCAN single point, 3 runs: from 23 s (10 atoms, 285 k-points) to 2.0 min (30 atoms, 25 k-points, cell with vacuum) on 4 vCPUs (Intel Xeon), summing to 3.2 min.", "r²SCAN relaxation in a fixed cell, 8 runs (cell with vacuum): from 12 s (20 atoms, 15 k-points, 5 steps) to 7.1 min (90 atoms, 21 k-points, 10 steps) on 16 vCPUs (AMD EPYC), summing to 14 min.", "r²SCAN single point with band energies, 3 runs (cell with vacuum): from 44 s (30 atoms, 40 k-points, bands at 46 k-points) to 2.6 min (90 atoms, 15 k-points, bands at 18 k-points) on 16 vCPUs (AMD EPYC), summing to 4.6 min.", "r²SCAN single point with band energies, 2 runs (10 atoms, bands at 1 k-point): 7 s (81 k-points) and 9 s (162 k-points) on 4 vCPUs (AMD EPYC).", "HSE06 single point with band energies (10 atoms, 162 k-points, bands at 3 k-points): 34 s on 16 vCPUs (AMD EPYC).", "HSE06 single point, 4 runs (cell with vacuum): from 49 s (20 atoms, 15 k-points) to 7.5 min (60 atoms, 8 k-points) on 16 vCPUs (AMD EPYC), summing to 13 min.", "Together these used 18 vCPU-hours.", "These runs were for 4 cuts of its faces together."]}}